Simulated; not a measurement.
{"formula": "VPdAu2", "space_group": "P2_1/m", "property": "relaxed structure and formation energy", "method": {"name": "r²SCAN", "program": "our DFT code", "known_error": "On magnetic metals in our tests, it missed measured formation enthalpies by 0.08 eV per atom and volumes by 2% on average. Its competing phases and elements may have used any of our builds. Put on one zero, their energies agreed within 0.13 meV per atom in nine of ten, but about one magnetic run in fifty ended in another state."}, "notes": ["A learned potential took the relaxation's first steps, and DFT finished it. No distortion of lower symmetry was looked for, except any that an order of spins or orbitals brings, so the crystal may be unstable against one.", "In our tests the cohesive energies of 22 transition metals missed by 0.4 eV per atom on average, and a compound carries its elements' errors in proportion.", "The states at the Fermi level are averaged over about 0.1 eV.", "A label such as Au1 counts that element's sites, in the structure's order.", "The formation energy is relative to bcc V, fcc Pd (ferromagnetic in r²SCAN, unlike the real metal; the moments lower that metal by about 10 meV per Pd atom) and fcc Au.", "Our list of phases has no other structure of this formula, so none was compared.", "r²SCAN can give a metal moments that are too large, or that the real one lacks, and can choose the wrong order."], "caution": "Some of these results are doubtful; see the notes after them.", "values": {"formation_energy_eV_per_atom": -0.152, "energy_above_hull_meV_per_atom": 48, "cohesive_energy_eV_per_atom": 4.06, "band_gap_eV": 0.0, "states_at_fermi_level_per_eV_per_atom": 0.5, "unenhanced_sommerfeld_coefficient_mJ_per_K2_per_mol_of_atoms": 1.17, "density_g_per_cm3": 14.18, "volume_Å3_per_atom": 16.14, "magnetic_order": "antiferromagnetic", "kind_of_order_is_decided_in_this_method": true, "net_moment_μB_per_formula_unit": 0.0, "formation_energy_with_spin_orbit_eV_per_atom": -0.165, "band_gap_with_spin_orbit_eV": 0.0, "states_at_fermi_level_with_spin_orbit_per_eV_per_atom": 0.51, "dimensions_of_bonding": 3, "is_polar": false, "nearest_neighbours_Å": {"V–Pd": 2.69, "V–Au": 2.73, "Pd–Au": 2.79}, "neighbours": {"V": "4 Pd (2 at 2.69, 1 at 2.86 and 1 at 2.88 Å), 6 Au at 2.73 to 2.92 Å and 2 V at 2.87 Å [cuboctahedron]", "Pd": "4 V (2 at 2.69, 1 at 2.86 and 1 at 2.88 Å), 6 Au at 2.79 to 3.06 Å and 2 Pd at 2.82 Å [cuboctahedron]", "Au1": "3 Pd (1 at 2.79 and 2 at 2.86 Å), 3 V (2 at 2.83 and 1 at 2.92 Å) and 6 Au at 2.83 to 2.89 Å [cuboctahedron]", "Au2": "3 V (1 at 2.73 and 2 at 2.79 Å), 3 Pd (2 at 2.80 and 1 at 3.06 Å) and 6 Au at 2.86 to 2.94 Å [cuboctahedron]"}, "lowest_mixture_of_other_formulas": [{"formula": "VPdAu", "space_group": "C2/c", "share_of_atoms": 0.6, "formation_energy_eV_per_atom": -0.256, "structure_is_from": "Alexandria"}, {"formula": "PdAu3", "space_group": "P4/mmm", "share_of_atoms": 0.2, "formation_energy_eV_per_atom": -0.094, "structure_is_by_analogy": true}, {"formula": "VAu3", "space_group": "P4/mmm", "share_of_atoms": 0.2, "formation_energy_eV_per_atom": -0.134, "structure_is_from": "Alexandria"}], "energy_above_that_mixture_meV_per_atom": 48}, "structure": {"cell": {"a": 5.733, "b": 3.922, "c": 6.361, "beta": 115.46}, "sites": [["V", "2e", 0.195, 0.25, 0.1183], ["Pd", "2e", 0.69, 0.25, 0.1119], ["Au", "2e", 0.4362, 0.25, 0.6271], ["Au", "2e", 0.9433, 0.25, 0.6444]], "relaxed_in": "r²SCAN", "before_relaxation": {"source": "a calculated one from the Alexandria database", "space_group": "P2_1/m", "cell": {"a": 5.801, "b": 3.863, "c": 6.438, "beta": 115.35}, "sites": [["V", "2e", 0.1865, 0.25, 0.111], ["Pd", "2e", 0.6911, 0.25, 0.1066], ["Au", "2e", 0.4395, 0.25, 0.6291], ["Au", "2e", 0.9427, 0.25, 0.644]]}}, "notes_on_the_results": {"notes": ["The values with spin–orbit coupling rest on a further run, with no atom moved and the spins started along c. All the others leave it out. In our tests on six compounds, our DFT code and VASP differed by 0.01 eV per atom on average in the coupling's effect on the formation energy. The coupling's change in the states at the Fermi level is only rough, above all near a band's edge, since its tetrahedra aren't corrected for the bands' curvature.", "The hull is built from a list of measured and predicted phases of these elements, in the same method. Most of those were relaxed by a learned potential and then loosely by DFT, which in a few left the potential's cell as it was. Where a further search of such a phase's structure and magnetic order ended lower and lowers the hull, that result counts.", "In its magnetic order, a distortion strains the crystal by up to 0.4%, which is averaged out in the structure that is given."]}, "run_times": {"relaxation_and_ground_state": ["The learned potential PET-OMat, first guess at the structure, which DFT may not use (8 atoms): 7 s on 4 vCPUs (AMD EPYC).", "Our DFT code, r²SCAN single point, 2 runs (8 atoms): 16 s (336 k-points, light settings) and 19 s (72 k-points, spin-polarised) on 4 vCPUs (AMD EPYC).", "Our DFT code, r²SCAN single point, 19 runs (spin-polarised): from 11 s (8 atoms, 336 k-points, light settings) to 61 s (16 atoms, 384 k-points) on 16 vCPUs (AMD EPYC), summing to 8.3 min.", "Our DFT code, r²SCAN relaxation, 4 runs (spin-polarised): from 23 s (8 atoms, 300 k-points, 6 steps) to 42 s (8 atoms, 720 k-points, 4 steps) on 16 vCPUs (AMD EPYC), summing to 2.2 min.", "Our DFT code, r²SCAN single point with band energies (16 atoms, 384 k-points, bands at 434 k-points, spin-polarised): 2.4 min on 16 vCPUs (AMD EPYC).", "Our DFT code, r²SCAN single point with density of states (16 atoms, 80 k-points, 640-point k-mesh for the density of states, spin-polarised): 41 s on 16 vCPUs (AMD EPYC).", "Our DFT code, r²SCAN+SOC single point with density of states (16 atoms, 80 k-points, 640-point k-mesh for the density of states): 3.9 min on 16 vCPUs (AMD EPYC).", "Together these used 4.7 vCPU-hours."]}}